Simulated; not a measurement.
{"formula": "C20H20N2NiO10", "space_group": "P-1", "property": "band gap", "method": {"name": "HSE06, without phonons or spin–orbit coupling", "program": "dft", "known_error": "In our tests on 44 magnetic insulators of 3d metals, HSE06 missed the measured gap, mostly an edge of absorption, by 0.7 eV on average, and was usually too wide."}, "notes": ["Excitations within a partly filled d shell can absorb light far below this gap.", "Coordinates of k are in the reciprocal axes of the conventional cell.", "The remaining notes are on the crystal's structure and ground state.", "r²SCAN+rVV10 can choose the wrong magnetic order, or give one to a crystal that really has none."], "caution": "The crystal's structure or ground state is in some doubt; see the notes after the results.", "values": {"band_gap_eV": 3.66, "gap_type": "direct", "valence_top_at": "zone-boundary point k = (0, 0.5, 0)", "conduction_bottom_at": "zone-boundary point k = (0, 0.5, 0)", "least_direct_gap_eV": 3.66}, "structure": {"cell": {"a": 7.017, "b": 8.394, "c": 9.081, "alpha": 108.56, "beta": 109.68, "gamma": 91.56}, "sites": [["N", "2i", 0.2154, 0.4936, 0.3347], ["H", "2i", 0.0728, 0.2765, 0.9461], ["H", "2i", 0.1525, 0.9021, 0.4556], ["H", "2i", 0.2094, 0.3976, 0.2291], ["H", "2i", 0.2551, 0.1686, 0.9608], ["H", "2i", 0.2354, 0.8477, 0.1784], ["H", "2i", 0.3081, 0.2033, 0.3725], ["H", "2i", 0.3149, 0.653, 0.8867], ["H", "2i", 0.3975, 0.9662, 0.1566], ["H", "2i", 0.3964, 0.1479, 0.637], ["H", "2i", 0.3974, 0.3708, 0.8928], ["Ni", "1a", 0, 0, 0], ["C", "2i", 0.1764, 0.6462, 0.3191], ["C", "2i", 0.1849, 0.7803, 0.4674], ["C", "2i", 0.2182, 0.8915, 0.7654], ["C", "2i", 0.227, 0.7535, 0.6148], ["C", "2i", 0.265, 0.4614, 0.4809], ["C", "2i", 0.269, 0.5913, 0.6266], ["C", "2i", 0.3119, 0.3016, 0.4851], ["C", "2i", 0.3166, 0.5554, 0.7752], ["C", "2i", 0.3594, 0.2712, 0.6327], ["C", "2i", 0.3609, 0.3974, 0.7781], ["O", "2i", 0.0717, 0.8605, 0.807], ["O", "2i", 0.1376, 0.6627, 0.1793], ["O", "2i", 0.1632, 0.2219, 0.0186], ["O", "2i", 0.2622, 0.958, 0.1659], ["O", "2i", 0.3497, 0.0236, 0.8358]], "relaxed_in": "r²SCAN+rVV10", "starting_structure": "a measured one from the Crystallography Open Database"}, "ground_state": {"method": "r²SCAN+rVV10", "program": "dft", "energy_above_hull_meV_per_atom": 135, "band_gap_eV": 2.67, "magnetic_order": "ferromagnetic", "kind_of_order_is_decided_in_this_method": false}, "notes_on_the_results": {"notes": ["Both edges belong to the minority spin.", "The remaining notes are on the crystal's structure and ground state.", "The magnetic order is undecided, since the lowest states are too close to rank with confidence. The spins lie 7.0 Å or more apart and hardly couple, so they would be paramagnetic at all but the lowest temperatures."]}, "run_times": {"this_property": ["HSE06 single point with band energies (53 atoms, 18 k-points, bands at 6 k-points, spin-polarised): 77 s on 16 vCPUs (Intel Xeon)."]}}